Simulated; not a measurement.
{"fragment": "cyclo[CH2CH2CH2CH2CHCH]", "formula": "C6H10", "face": "C54-TiSi₂(131)", "about": "Part of a network of reactions for the thermal atomic layer deposition of TiSi2 on itself. The slab was cut from the crystal at rev-vdW-DF2's lattice (a = 4.805, b = 8.267, c = 8.541 Å), and is 7.5 Å thick, with its lowest 50% of atoms held and Si and Ti outermost. In rev-vdW-DF2 its surface energy is 10% above that of the lowest face that was tried, (111), at chemical potentials midway between those of the film's equilibria with its two neighbouring solids. In rev-vdW-DF2's tests of this slab with Cl, CO and an adatom, a finer k-mesh than the energies' moved an energy of adsorption by up to 0.01 eV (0.8%), a wider cell (where the site was the same) by 0.008 eV (0.5%), and more held layers by 0.01 eV (0.7%), where the percentages are of those energies' mean size. By rev-vdW-DF2's static energies this ending would take up more Si even at the film's Si-poor limit, so a lone fragment here binds to a face that would probably be partly covered. The film is taken to be this form of the crystal, though it may grow in another, or be amorphous.", "method": "Plane-wave PAW DFT. rev-vdW-DF2 made the structures and vibrations, from starts that learned potentials proposed, and r²SCAN+rVV10, optB88-vdW and RPBE are single points on those structures. optB88-vdW is close kin to rev-vdW-DF2, so their agreement shows little, and RPBE has no dispersion, so it binds large fragments too weakly. A star marks what is adsorbed. Each fragment is alone in its cell on a clean face, where a film that grows is crowded and rough. Energies are electronic, with no zero-point energy unless they say so. The slab is Ti24Si48, with its lowest 36 atoms held, in a cell of 1.11 nm² by 25 Å, with a dipole correction. Its k-mesh is 2×2 shifted for structures and 3×3 shifted for energies, which are extrapolated from a Gaussian smearing of 0.2 eV. Each energy had a search for lower electronic states. rev-vdW-DF2's also tested for a magnet, and the other methods have spin only where it found one. Free molecules and solids were relaxed in rev-vdW-DF2 too, in cells and meshes of their own, and each method has one cutoff for them and the slab. Atoms count as bonded within 1.22 times the sum of their covalent radii plus 0.1 Å, and hollows of different stacking aren't told apart. Wavenumbers are with the slab held still, so by the reduced mass the stretch of a bond to one of its atoms is too low, by up to about half where that atom is much the lighter.", "search": "The learned potential PET-MAD relaxed 112 starts, which were made by docking it at random sites. It then tried 96 changes to the lowest. Another learned potential relaxed 144 more starts. DFT relaxed 5 of the proposed structures.", "known_errors": ["Against 9 binding energies of H, O and small molecules on Ru, Rh and Ir, derived from measurements, the mean absolute error was 0.33 eV (29% of the mean size) in rev-vdW-DF2, 0.49 (43%) in r²SCAN+rVV10, 0.33 (29%) in optB88-vdW and 0.29 (25%) in RPBE. In rev-vdW-DF2, all of them were too strong. RPBE's error is mostly that of NH₃ and two alkanes, which it binds too weakly or not at all. In rev-vdW-DF2, 7 differences between them of over 0.2 eV (0.61 on average) were 25% off, and 100% had the right sign. So rev-vdW-DF2 missed our pass mark (0.2 eV and 25%, with differences under 50% off and 85% right in sign). Trends between faces are barely tested. No measured case had a halogen, a precursor or a large ligand, or was on Mo or a compound.", "A random 75 early fragments were searched again, about three times as hard and from another seed. In rev-vdW-DF2 that found a state over 0.1 eV lower (3% of a mean formation energy) in 6 of them, by at most 0.8 eV. The larger ones among them had had about 50 to 65 starts on PET-MAD, where later ones have 112."], "adsorption_energy_eV": {"reaction": "cyclo[CH2CH2CH2CH2CHCH](g) → cyclo[CH2CH2CH2CH2CHCH]*", "rev-vdW-DF2": -1.17, "r²SCAN+rVV10": -1.28, "optB88-vdW": -1.18, "RPBE": -0.04, "range": "1.24 eV, 135% of their mean size (0.11 eV without RPBE)", "signs": "agree"}, "formation_energy_eV": {"reaction": "6 CH4(g) → cyclo[CH2CH2CH2CH2CHCH]* + 7 H2(g)", "rev-vdW-DF2": 4.06, "r²SCAN+rVV10": 4.63, "optB88-vdW": 4.03, "RPBE": 5.98, "range": "1.95 eV, 42% of their mean size (0.60 eV without RPBE)", "signs": "agree"}, "desorption": {"about": "Whole, by detailed balance with an ideal gas, assuming that every collision sticks with no barrier, on 15 sites a nm². It may react sooner. The adsorbate's atoms vibrate harmonically on a rigid slab, with imaginary modes and those under 50 cm⁻¹ raised to that, which understates the entropy of what is loosely bound.", "°C": [200, 300, 400], "rev-vdW-DF2_zero_point_change_on_adsorbing_eV": 0.01, "free_energy_of_adsorption_at_10_Pa_eV": {"rev-vdW-DF2": [0.2, 0.48, 0.76], "r²SCAN+rVV10": [0.08, 0.37, 0.65], "optB88-vdW": [0.19, 0.47, 0.75]}, "log10_rate_constant_per_s": {"rev-vdW-DF2": [6.1, 8.2, 9.6], "r²SCAN+rVV10": [4.9, 7.1, 8.7], "optB88-vdW": [6.0, 8.1, 9.5], "range": [1.2, 1.1, 0.9]}, "unbound_at_this_structure_or_too_weakly_bound_for_a_rate_in": ["RPBE"]}, "in_rev-vdW-DF2": {"bonded": "C to 1 Si and 1 Ti; H to 1 Ti; C to 1 Si", "bonds_to_the_slab_Å": {"C1–Si(s)": [1.97], "C1–Ti(s)": [2.63], "H2–Ti(s)": [2.04], "C3–Si(s)": [1.95]}, "own_bonds_Å": {"C1–H2": 1.15, "C1–C3": 1.52, "C3–C5": 1.53, "C5–C8": 1.54, "C8–C11": 1.53, "C1–C14": 1.54, "C11–C14": 1.53}, "bader_charge_e": -1.25, "bader_charges_e": {"C1": -0.6, "C3": -0.57, "C5": 0.04, "C8": 0.05, "C11": 0.04, "C14": 0.04}, "work_function_eV": {"clean": 4.38, "with_it": 3.91}, "d_band_centre_of_the_bonded_atoms_when_clean_eV": 1.23, "largest_move_of_a_slab_atom_Å": 0.26, "wavenumbers_cm-1": "53 95 103 180 229 259 307 313 436 469 585 652 791 820 858 873 905 938 1003 1021 1035 1046 1061 1096 1155 1172 1222 1240 1269 1293 1301 1318 1326 1387 1420 1421 1433 1441 2440 2874 2891 2901 2905 2913 2938 2941 2961 2963", "poses_and_their_eV_above_it_on_the_structures_mesh": [["C to 1 Si and 1 Ti; H to 1 Ti; C to 1 Si", 0.0], ["C to 1 Si; C to 1 Ti (×2); H to 1 Ti", 0.04], ["C to 1 Ti", 0.04], ["C to 1 Ti", 0.05]], "structure_Å": "C1 0.00 0.00 1.58; H2 0.17 1.12 1.37; C3 -1.49 -0.15 1.85; H4 -1.71 -1.19 2.16; C5 -1.95 0.80 2.97; H6 -1.85 1.85 2.63; H7 -3.02 0.64 3.19; C8 -1.11 0.58 4.24; H9 -1.43 1.28 5.02; H10 -1.30 -0.44 4.62; C11 0.39 0.74 3.96; H12 0.97 0.56 4.88; H13 0.59 1.78 3.66; C14 0.86 -0.20 2.84; H15 1.93 -0.02 2.61; H16 0.77 -1.25 3.16; Ti(s) -0.04 1.43 -0.63; Si(s) 0.55 -1.08 0.04; Si(s) -2.32 0.12 0.11"}, "run_times": ["a search for a fragment's poses with the learned potential PET-MAD (88 atoms): 646 s on 16 vCPUs (Intel Xeon).", "relaxations with a learned potential, and not DFT (88 atoms): 30 s on one shared H100.", "rev-vdW-DF2 relaxation of a slab, 6 runs (72 to 88 atoms): 31 to 241 s each on 16 vCPUs (AMD EPYC, Intel Xeon).", "rev-vdW-DF2 single point on a slab, with a search for lower electronic states, 3 runs (72 to 88 atoms): 14 to 344 s each on 16 vCPUs (AMD EPYC, Intel Xeon).", "r²SCAN+rVV10 single point on a slab, with a search for lower electronic states, 2 runs (72 to 88 atoms): 104 to 223 s each on 16 vCPUs (AMD EPYC, Intel Xeon).", "optB88-vdW single point on a slab, with a search for lower electronic states, 2 runs (72 to 88 atoms): 31 to 67 s each on 16 vCPUs (AMD EPYC, Intel Xeon).", "RPBE single point on a slab, with a search for lower electronic states, 2 runs (72 to 88 atoms): 40 to 42 s each on 16 vCPUs (AMD EPYC, Intel Xeon).", "rev-vdW-DF2 force constants of an adsorbate by finite differences in the DFT code, 3 runs (88 atoms): 292 to 1,144 s each on 16 vCPUs (AMD EPYC, Intel Xeon)."]}